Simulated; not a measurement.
{"formula": "Ba2YCu4O8", "space_group": "Cmmm", "property": "the elastic constants, and the bulk, shear and Young's moduli", "method": {"name": "small strains, starting from the crystal as relaxed in r²SCAN", "program": "VASP 6.6.1", "run_in": "r²SCAN", "as_run": ["VASP strained the relaxed crystal, in r²SCAN."], "by_quantity": ["bulk modulus: r²SCAN, Hill's mean"], "in_general": "The cell is strained slightly along each independent direction, its atoms are relaxed, and the elastic constants are read from the stresses, in the ground state's own method and magnetic order. The moduli are Hill's means for a dense polycrystal at 0 K. They say how a perfect crystal gives at first, and nothing of when it yields or breaks. Our DFT code, VASP or ABINIT gives the forces and stresses, and our own scripts fit the constants to them. Outside our DFT code they also relax the atoms, and they correct VASP's stress for its cutoff.", "caveats": ["The ground state's runs didn't search the filling of the open d or f shell, so a state of lower energy, perhaps with a gap, may have been missed."]}, "notes": ["VASP strained the relaxed crystal, in r²SCAN."], "caution": "Some of these results are doubtful; see the notes after them.", "structure": {"cell": {"a": 3.859, "b": 27.075, "c": 3.858}, "sites": [["Ba", "4i", 0, 0.1353, 0], ["Y", "2a", 0, 0, 0], ["Cu", "4j", 0, 0.2869, 0.5], ["Cu", "4j", 0, 0.4387, 0.5], ["O", "4i", 0, 0.4471, 0], ["O", "4j", 0, 0.0526, 0.5], ["O", "4j", 0, 0.2178, 0.5], ["O", "4j", 0, 0.3542, 0.5]], "relaxed_in": "r²SCAN", "starting_structure": "a measured one from the Crystallography Open Database"}, "values": {"bulk_modulus_in_GPa": 117, "shear_modulus_in_GPa": 50, "Young's_modulus_in_GPa": 132}, "notes_on_the_results": {"notes": ["Elastic constants in GPa (atoms relaxed under strains of about 2%, x along a and y in the plane of a and b, averaged over magnetic domains): C₁₁ = 277, C₁₂ = 77.0, C₁₃ = 108, C₂₂ = 157, C₂₃ = 55.4, C₃₃ = 193, C₄₄ = 18.0, C₅₅ = 83.8, C₆₆ = 59.1.", "A polycrystal, by Hill's mean: bulk modulus 117 GPa, shear modulus 50.3 GPa, Young's modulus 132 GPa, Poisson's ratio 0.31. The crystal is so anisotropic that the mean is only a rough guide, since Reuss's and Voigt's bounds put the shear modulus between 42.6 and 57.9 GPa.", "A strain moves atoms by up to 0.10 Å, so a constant may depend on the strain's size."]}, "run_times": {"this_calculation": ["The learned potential PET-OMat, finite-difference Hessian to precondition DFT's relaxation, 9 runs (30 atoms): 10 to 14 s each on 4 vCPUs (AMD EPYC), summing to 1.9 min.", "VASP, r²SCAN relaxation in a fixed cell for the elastic constants, 9 runs (30 atoms, 324 k-points, spin-polarised): from 1.8 h (3 steps) to 7.3 h (5 steps) on 32 vCPUs (AMD EPYC), summing to 37 h.", "VASP, r²SCAN single point for the elastic constants (30 atoms, 324 k-points, spin-polarised): 74 min on 32 vCPUs (AMD EPYC).", "Together these used 1218 vCPU-hours."]}}